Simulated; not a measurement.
{"material": "amorphous Nb₂Zr₂O₉ on 4H-SiC", "family": "amorphous insulators on GaN and silicon carbide", "design": {"channel": "4H-SiC", "host": "Zr", "guest": "Nb", "share": 0.5, "nitrogen": 0}, "what": "one periodic stack of amorphous Nb₂Zr₂O₉ and 4H-SiC(0001), with two interfaces", "formula": "Nb14Zr14C120H24O75Si120", "method": "Quenched from the melt with the learned potential PET-MAD, and partly relaxed in r²SCAN with the channel's inner planes held. The barriers use this stack's line-up, HSE06 edges for the channel, and dielectric-dependent PBE0 edges for the vibrating glass. The channel is two mirrored halves, whose backs are capped with hydrogen and face each other across a gap.", "check_against_measurements": {"summary": "Barriers for holes were compared with 18 photoemission values from three groups, mostly of simple oxides on GaN. A change of insulator within one group's values was 0.63 eV off, against 1.03 eV for predicting no change, but among the metal oxides alone it was hardly better than predicting no change. Barriers for electrons failed the same check (1.6 eV off, no better than no change), and oxynitrides, the interface's own dipole and the other properties are unchecked.", "properties": {"barrier for holes": {"bar": "missed, with an error in a change of 0.63 eV, where 0.5 was allowed and predicting no change gives 1.03", "least_change_taken_as_resolved": "0.65 eV"}}, "failed": {"barrier for electrons": "an error in a change of 1.63 eV, against a bar of 0.50 and 1.60 for predicting no change"}}, "known_limit": "Against 12 measured cases on GaN and SiC, ten of this method's conduction edges were within about 0.8 eV, as often high as low. MgO's was about 3 eV too low, and that of an oxide of Al and Ti 1.5 eV too high. So a change in the barrier for electrons between insulators was no better than predicting none.", "caveats": ["By our own rule, a cell is partly crystallised if its cations' strongest Bragg peak is over half a perfect crystal's. Glassy ones have 0.15 to 0.4 of it, and some lie between.", "The hybrid's gaps of these glasses can miss those of real films by about 2 eV either way. Silica's is 9.9 eV against a measured 8.9 (Afanas'ev and Stesmans, 2000), and MgO's barriers on GaN are 2.3 eV for holes and 0.1 for electrons, against a measured 1.2 and 2.8 (Supardan and colleagues, 2019)."], "quench_ps": 13.8, "partly_crystallised": false, "strongest_bragg_peak_of_the_cations": 0.277, "barriers_ev": {"electrons": -0.111, "holes": 2.316}, "r2scan_gap_at_one_k_point_ev": 2.137, "largest_force_left_ev_angstrom": 0.327, "structure_from_learned_potential": {"lattice_angstrom": [[9.228, 5.328, 0.0], [-9.228, 5.328, 0.0], [0.0, 0.0, 45.506]], "sites_fractional": [["Si", 0.0012, 0.4975, 0.6024], ["Si", 0.1656, 0.8358, 0.6007], ["Si", 0.001, 0.0026, 0.601], ["Si", 0.168, 0.3349, 0.602], ["Si", 0.3338, 0.6687, 0.6027], ["Si", 0.3336, 0.169, 0.6019], ["Si", 0.5004, 0.4985, 0.6025], ["Si", 0.6677, 0.8327, 0.603], ["Si", 0.5001, 0.9983, 0.6017], ["Si", 0.6685, 0.3321, 0.6032], ["Si", 0.8337, 0.6675, 0.6031], ["Si", 0.8331, 0.1652, 0.6026], ["C", 0.1664, 0.6673, 0.5887], ["C", 0.3343, 0.0019, 0.5883], ["C", 0.1678, 0.1688, 0.5881], ["C", 0.3348, 0.5023, 0.5888], ["C", 0.5008, 0.8323, 0.5887], ["C", 0.5021, 0.3334, 0.5887], ["C", 0.6662, 0.6653, 0.5889], ["C", 0.8326, 0.9995, 0.5881], ["C", 0.6662, 0.1652, 0.5886], ["C", 0.835, 0.5005, 0.5894], ["C", 0.9996, 0.834, 0.588], ["C", 0.0007, 0.332, 0.5882], ["Si", 0.1664, 0.6665, 0.547], ["Si", 0.3337, 0.0007, 0.5468], ["Si", 0.1668, 0.1672, 0.5467], ["Si", 0.3338, 0.5007, 0.5471], ["Si", 0.5003, 0.8329, 0.5471], ["Si", 0.5007, 0.3334, 0.5471], ["Si", 0.6664, 0.6663, 0.5473], ["Si", 0.8328, 0.9999, 0.547], ["Si", 0.6665, 0.1664, 0.5471], ["Si", 0.8335, 0.5002, 0.5475], ["Si", 0.9996, 0.8331, 0.5467], ["Si", 1.0, 0.3329, 0.5469], ["C", 0.1667, 0.5, 0.5332], ["C", 0.3333, 0.8333, 0.5332], ["C", 0.1667, 1.0, 0.5332], ["C", 0.3333, 0.3333, 0.5332], ["C", 0.5, 0.6667, 0.5332], ["C", 0.5, 0.1667, 0.5332], ["C", 0.6667, 0.5, 0.5332], ["C", 0.8333, 0.8333, 0.5332], ["C", 0.6667, 1.0, 0.5332], ["C", 0.8333, 0.3333, 0.5332], ["C", 0.0, 0.6667, 0.5332], ["C", 0.0, 0.1667, 0.5332], ["Si", 0.1667, 0.5, 0.4915], ["Si", 0.3333, 0.8333, 0.4915], ["Si", 0.1667, 1.0, 0.4915], ["Si", 0.3333, 0.3333, 0.4915], ["Si", 0.5, 0.6667, 0.4915], ["Si", 0.5, 0.1667, 0.4915], ["Si", 0.6667, 0.5, 0.4915], ["Si", 0.8333, 0.8333, 0.4915], ["Si", 0.6667, 1.0, 0.4915], ["Si", 0.8333, 0.3333, 0.4915], ["Si", 0.0, 0.6667, 0.4915], ["Si", 0.0, 0.1667, 0.4915], ["C", 0.1667, 0.6667, 0.4777], ["C", 0.3333, 0.0, 0.4777], ["C", 0.1667, 0.1667, 0.4777], ["C", 0.3333, 0.5, 0.4777], ["C", 0.5, 0.8333, 0.4777], ["C", 0.5, 0.3333, 0.4777], ["C", 0.6667, 0.6667, 0.4777], ["C", 0.8333, 0.0, 0.4777], ["C", 0.6667, 0.1667, 0.4777], ["C", 0.8333, 0.5, 0.4777], ["C", 0.0, 0.8333, 0.4777], ["C", 0.0, 0.3333, 0.4777], ["Si", 0.1667, 0.6667, 0.4362], ["Si", 0.3333, 0.0, 0.4362], ["Si", 0.1667, 0.1667, 0.4362], ["Si", 0.3333, 0.5, 0.4362], ["Si", 0.5, 0.8333, 0.4362], ["Si", 0.5, 0.3333, 0.4362], ["Si", 0.6667, 0.6667, 0.4362], ["Si", 0.8333, 0.0, 0.4362], ["Si", 0.6667, 0.1667, 0.4362], ["Si", 0.8333, 0.5, 0.4362], ["Si", 0.0, 0.8333, 0.4362], ["Si", 0.0, 0.3333, 0.4362], ["C", 1.0, 0.5, 0.4225], ["C", 0.1667, 0.8333, 0.4225], ["C", 0.0, 0.0, 0.4225], ["C", 0.1667, 0.3333, 0.4225], ["C", 0.3333, 0.6667, 0.4225], ["C", 0.3333, 0.1667, 0.4225], ["C", 0.5, 0.5, 0.4225], ["C", 0.6667, 0.8333, 0.4225], ["C", 0.5, 1.0, 0.4225], ["C", 0.6667, 0.3333, 0.4225], ["C", 0.8333, 0.6667, 0.4225], ["C", 0.8333, 0.1667, 0.4225], ["Si", 1.0, 0.5, 0.3809], ["Si", 0.1667, 0.8333, 0.3809], ["Si", 0.0, 0.0, 0.3809], ["Si", 0.1667, 0.3333, 0.3809], ["Si", 0.3333, 0.6667, 0.3809], ["Si", 0.3333, 0.1667, 0.3809], ["Si", 0.5, 0.5, 0.3809], ["Si", 0.6667, 0.8333, 0.3809], ["Si", 0.5, 1.0, 0.3809], ["Si", 0.6667, 0.3333, 0.3809], ["Si", 0.8333, 0.6667, 0.3809], ["Si", 0.8333, 0.1667, 0.3809], ["C", 0.1667, 0.6667, 0.367], ["C", 0.3333, 0.0, 0.367], ["C", 0.1667, 0.1667, 0.367], ["C", 0.3333, 0.5, 0.367], ["C", 0.5, 0.8333, 0.367], ["C", 0.5, 0.3333, 0.367], ["C", 0.6667, 0.6667, 0.367], ["C", 0.8333, 0.0, 0.367], ["C", 0.6667, 0.1667, 0.367], ["C", 0.8333, 0.5, 0.367], ["C", 0.0, 0.8333, 0.367], ["C", 0.0, 0.3333, 0.367], ["H", 0.1667, 0.6667, 0.3435], ["H", 0.3333, 0.0, 0.3435], ["H", 0.1667, 0.1667, 0.3435], ["H", 0.3333, 0.5, 0.3435], ["H", 0.5, 0.8333, 0.3435], ["H", 0.5, 0.3333, 0.3435], ["H", 0.6667, 0.6667, 0.3435], ["H", 0.8333, 0.0, 0.3435], ["H", 0.6667, 0.1667, 0.3435], ["H", 0.8333, 0.5, 0.3435], ["H", 0.0, 0.8333, 0.3435], ["H", 0.0, 0.3333, 0.3435], ["Si", 0.0003, 0.5058, 0.9999], ["Si", 0.1646, 0.8359, 0.9998], ["Si", 0.0025, 0.0047, 0.9998], ["Si", 0.1653, 0.3381, 0.9992], ["Si", 0.3349, 0.6699, 0.0001], ["Si", 0.3318, 0.1687, 0.0015], ["Si", 0.5002, 0.5014, 0.9985], ["Si", 0.6705, 0.8381, 0.0015], ["Si", 0.5013, 0.0044, 0.0004], ["Si", 0.663, 0.3374, 0.9986], ["Si", 0.8321, 0.6698, 0.0019], ["Si", 0.8338, 0.1688, 0.0001], ["C", 0.1679, 0.6704, 0.0136], ["C", 0.3325, 0.0006, 0.014], ["C", 0.1659, 0.1719, 0.0141], ["C", 0.3341, 0.5022, 0.013], ["C", 0.5007, 0.8367, 0.0139], ["C", 0.4989, 0.3366, 0.0139], ["C", 0.6644, 0.667, 0.0142], ["C", 0.8362, 0.0039, 0.0145], ["C", 0.6673, 0.1716, 0.0131], ["C", 0.8324, 0.5017, 0.0136], ["C", 0.9999, 0.837, 0.0143], ["C", 0.9998, 0.3383, 0.0135], ["Si", 0.1669, 0.6673, 0.0552], ["Si", 0.3331, 0.9997, 0.0554], ["Si", 0.1663, 0.1679, 0.0553], ["Si", 0.3336, 0.4999, 0.0549], ["Si", 0.4998, 0.8339, 0.0554], ["Si", 0.5, 0.3344, 0.0552], ["Si", 0.6658, 0.6661, 0.0555], ["Si", 0.8342, 0.0008, 0.0555], ["Si", 0.6668, 0.1678, 0.0549], ["Si", 0.833, 0.4996, 0.0552], ["Si", 0.0001, 0.8343, 0.0555], ["Si", 0.0001, 0.3343, 0.0551], ["C", 0.1667, 0.5, 0.069], ["C", 0.3333, 0.8333, 0.069], ["C", 0.1667, 1.0, 0.069], ["C", 0.3333, 0.3333, 0.069], ["C", 0.5, 0.6667, 0.069], ["C", 0.5, 0.1667, 0.069], ["C", 0.6667, 0.5, 0.069], ["C", 0.8333, 0.8333, 0.069], ["C", 0.6667, 1.0, 0.069], ["C", 0.8333, 0.3333, 0.069], ["C", 0.0, 0.6667, 0.069], ["C", 0.0, 0.1667, 0.069], ["Si", 0.1667, 0.5, 0.1107], ["Si", 0.3333, 0.8333, 0.1107], ["Si", 0.1667, 1.0, 0.1107], ["Si", 0.3333, 0.3333, 0.1107], ["Si", 0.5, 0.6667, 0.1107], ["Si", 0.5, 0.1667, 0.1107], ["Si", 0.6667, 0.5, 0.1107], ["Si", 0.8333, 0.8333, 0.1107], ["Si", 0.6667, 1.0, 0.1107], ["Si", 0.8333, 0.3333, 0.1107], ["Si", 0.0, 0.6667, 0.1107], ["Si", 0.0, 0.1667, 0.1107], ["C", 0.1667, 0.6667, 0.1245], ["C", 0.3333, 0.0, 0.1245], ["C", 0.1667, 0.1667, 0.1245], ["C", 0.3333, 0.5, 0.1245], ["C", 0.5, 0.8333, 0.1245], ["C", 0.5, 0.3333, 0.1245], ["C", 0.6667, 0.6667, 0.1245], ["C", 0.8333, 0.0, 0.1245], ["C", 0.6667, 0.1667, 0.1245], ["C", 0.8333, 0.5, 0.1245], ["C", 0.0, 0.8333, 0.1245], ["C", 0.0, 0.3333, 0.1245], ["Si", 0.1667, 0.6667, 0.166], ["Si", 0.3333, 0.0, 0.166], ["Si", 0.1667, 0.1667, 0.166], ["Si", 0.3333, 0.5, 0.166], ["Si", 0.5, 0.8333, 0.166], ["Si", 0.5, 0.3333, 0.166], ["Si", 0.6667, 0.6667, 0.166], ["Si", 0.8333, 0.0, 0.166], ["Si", 0.6667, 0.1667, 0.166], ["Si", 0.8333, 0.5, 0.166], ["Si", 0.0, 0.8333, 0.166], ["Si", 0.0, 0.3333, 0.166], ["C", 1.0, 0.5, 0.1797], ["C", 0.1667, 0.8333, 0.1797], ["C", 0.0, 0.0, 0.1797], ["C", 0.1667, 0.3333, 0.1797], ["C", 0.3333, 0.6667, 0.1797], ["C", 0.3333, 0.1667, 0.1797], ["C", 0.5, 0.5, 0.1797], ["C", 0.6667, 0.8333, 0.1797], ["C", 0.5, 1.0, 0.1797], ["C", 0.6667, 0.3333, 0.1797], ["C", 0.8333, 0.6667, 0.1797], ["C", 0.8333, 0.1667, 0.1797], ["Si", 1.0, 0.5, 0.2213], ["Si", 0.1667, 0.8333, 0.2213], ["Si", 0.0, 0.0, 0.2213], ["Si", 0.1667, 0.3333, 0.2213], ["Si", 0.3333, 0.6667, 0.2213], ["Si", 0.3333, 0.1667, 0.2213], ["Si", 0.5, 0.5, 0.2213], ["Si", 0.6667, 0.8333, 0.2213], ["Si", 0.5, 1.0, 0.2213], ["Si", 0.6667, 0.3333, 0.2213], ["Si", 0.8333, 0.6667, 0.2213], ["Si", 0.8333, 0.1667, 0.2213], ["C", 0.1667, 0.6667, 0.2352], ["C", 0.3333, 0.0, 0.2352], ["C", 0.1667, 0.1667, 0.2352], ["C", 0.3333, 0.5, 0.2352], ["C", 0.5, 0.8333, 0.2352], ["C", 0.5, 0.3333, 0.2352], ["C", 0.6667, 0.6667, 0.2352], ["C", 0.8333, 0.0, 0.2352], ["C", 0.6667, 0.1667, 0.2352], ["C", 0.8333, 0.5, 0.2352], ["C", 0.0, 0.8333, 0.2352], ["C", 0.0, 0.3333, 0.2352], ["H", 0.1667, 0.6667, 0.2587], ["H", 0.3333, 0.0, 0.2587], ["H", 0.1667, 0.1667, 0.2587], ["H", 0.3333, 0.5, 0.2587], ["H", 0.5, 0.8333, 0.2587], ["H", 0.5, 0.3333, 0.2587], ["H", 0.6667, 0.6667, 0.2587], ["H", 0.8333, 0.0, 0.2587], ["H", 0.6667, 0.1667, 0.2587], ["H", 0.8333, 0.5, 0.2587], ["H", 0.0, 0.8333, 0.2587], ["H", 0.0, 0.3333, 0.2587], ["O", 0.618, 0.6336, 0.9095], ["Zr", 0.8116, 0.3038, 0.667], ["O", 0.0249, 0.8306, 0.9154], ["O", 0.1694, 0.1724, 0.9154], ["O", 0.1846, 0.3485, 0.6383], ["O", 0.225, 0.0246, 0.8774], ["Nb", 0.7999, 0.4997, 0.7673], ["Zr", 0.2063, 0.9086, 0.7613], ["O", 0.4805, 0.9761, 0.6378], ["O", 0.5122, 0.0617, 0.8312], ["O", 0.1841, 0.1752, 0.6915], ["O", 0.1291, 0.7284, 0.739], ["O", 0.3158, 0.4722, 0.685], ["O", 0.3237, 0.1586, 0.9664], ["O", 0.0784, 0.9834, 0.7473], ["O", 0.8322, 0.9077, 0.8381], ["O", 0.874, 0.4962, 0.6894], ["Zr", 0.1723, 0.5145, 0.9324], ["O", 0.8697, 0.0148, 0.9025], ["Nb", 0.5208, 0.1926, 0.7177], ["O", 0.1521, 0.3459, 0.9628], ["Nb", 0.0397, 0.0837, 0.7178], ["O", 0.3183, 0.915, 0.9137], ["O", 0.999, 0.0037, 0.6368], ["O", 0.8368, 0.6255, 0.7357], ["O", 0.3926, 0.0635, 0.7469], ["O", 0.6736, 0.8367, 0.9662], ["Nb", 0.1698, 0.5296, 0.8327], ["O", 0.347, 0.5921, 0.9083], ["O", 0.3004, 0.488, 0.8505], ["O", 0.838, 0.686, 0.6386], ["O", 0.0178, 0.0184, 0.9637], ["Nb", 0.9593, 0.6609, 0.9369], ["O", 0.4733, 0.3074, 0.693], ["O", 0.8142, 0.0888, 0.7898], ["O", 0.014, 0.3488, 0.6872], ["O", 0.5572, 0.8875, 0.9121], ["Nb", 0.3179, 0.8578, 0.6624], ["O", 0.8309, 0.1705, 0.6382], ["O", 0.6489, 0.3489, 0.9633], ["O", 0.7042, 0.1907, 0.9114], ["Nb", 0.3545, 0.3311, 0.6655], ["Zr", 0.2223, 0.028, 0.9329], ["O", 0.6767, 0.4342, 0.8019], ["Zr", 0.496, 0.6098, 0.8701], ["Zr", 0.8522, 0.8562, 0.6613], ["O", 0.3656, 0.9876, 0.6912], ["Nb", 0.8991, 0.068, 0.8638], ["O", 0.8374, 0.6698, 0.9658], ["O", 0.931, 0.6473, 0.7921], ["O", 0.6796, 0.8336, 0.6388], ["O", 0.976, 0.7505, 0.8542], ["Zr", 0.5747, 0.4122, 0.9275], ["O", 0.507, 0.0109, 0.9643], ["O", 0.823, 0.1837, 0.8582], ["Nb", 0.9565, 0.2622, 0.7759], ["O", 0.3382, 0.6625, 0.9638], ["O", 0.2495, 0.9108, 0.8035], ["O", 0.0128, 0.3359, 0.9117], ["O", 0.844, 0.1627, 0.9648], ["O", 0.8, 0.503, 0.9156], ["O", 0.53, 0.7892, 0.8394], ["O", 0.1762, 0.8511, 0.6374], ["O", 0.0024, 0.4851, 0.8542], ["O", 0.6685, 0.1792, 0.6994], ["O", 0.3745, 0.2492, 0.8384], ["O", 0.6806, 0.3289, 0.6387], ["O", 0.9944, 0.8248, 0.6901], ["Nb", 0.9915, 0.6691, 0.7072], ["O", 0.0127, 0.5298, 0.9634], ["O", 0.0867, 0.6245, 0.9096], ["O", 0.5033, 0.8794, 0.7867], ["O", 0.045, 0.2295, 0.7438], ["O", 0.078, 0.354, 0.8067], ["Zr", 0.1449, 0.8024, 0.8785], ["O", 0.0973, 0.1973, 0.8582], ["Zr", 0.8516, 0.3624, 0.8864], ["O", 0.3222, 0.6748, 0.6391], ["O", 0.6329, 0.5794, 0.8478], ["O", 0.5053, 0.5073, 0.9617], ["O", 0.0083, 0.4805, 0.6383], ["O", 0.1794, 0.6723, 0.6846], ["O", 0.8931, 0.3879, 0.7632], ["Zr", 0.6749, 0.8754, 0.8051], ["O", 0.2479, 0.6549, 0.802], ["O", 0.486, 0.477, 0.6387], ["O", 0.8657, 0.9806, 0.6991], ["O", 0.6272, 0.3351, 0.7448], ["Zr", 0.9816, 0.1542, 0.9361], ["O", 0.4523, 0.1887, 0.9177], ["O", 0.265, 0.7443, 0.8537], ["O", 0.1475, 0.8339, 0.9638], ["Nb", 0.2718, 0.2183, 0.8743], ["Zr", 0.8149, 0.6804, 0.8252], ["Zr", 0.5299, 0.7157, 0.9361], ["O", 0.7247, 0.7379, 0.7914], ["Nb", 0.1652, 0.4907, 0.6675], ["O", 0.6824, 0.3507, 0.8653], ["O", 0.4247, 0.3909, 0.8915], ["Nb", 0.5252, 0.0398, 0.9233], ["O", 0.3292, 0.1833, 0.6379], ["Zr", 0.5644, 0.2707, 0.8314], ["Nb", 0.388, 0.8642, 0.8189]]}, "structure_after_r2scan": {"lattice_angstrom": [[9.228, 5.328, 0.0], [-9.228, 5.328, 0.0], [0.0, 0.0, 45.506]], "sites_fractional": [["Si", 0.0017, 0.4979, 0.602], ["Si", 0.1657, 0.8352, 0.6006], ["Si", 0.9998, 0.0008, 0.6013], ["Si", 0.1674, 0.3341, 0.6017], ["Si", 0.334, 0.6685, 0.6023], ["Si", 0.3325, 0.1674, 0.6013], ["Si", 0.4995, 0.497, 0.6024], ["Si", 0.6674, 0.8323, 0.6027], ["Si", 0.4995, 0.9979, 0.6015], ["Si", 0.6683, 0.3326, 0.6027], ["Si", 0.8339, 0.6665, 0.603], ["Si", 0.8332, 0.1657, 0.6024], ["C", 0.1667, 0.6673, 0.5885], ["C", 0.3338, 0.001, 0.5881], ["C", 0.1663, 0.1674, 0.5881], ["C", 0.3345, 0.5016, 0.5888], ["C", 0.5011, 0.8323, 0.5886], ["C", 0.5014, 0.3326, 0.5885], ["C", 0.6658, 0.6644, 0.5891], ["C", 0.8326, 0.9995, 0.5883], ["C", 0.6658, 0.165, 0.5886], ["C", 0.8353, 0.5004, 0.5891], ["C", 0.9995, 0.8334, 0.5881], ["C", 0.0006, 0.332, 0.588], ["Si", 0.1664, 0.6665, 0.5469], ["Si", 0.3336, 0.0005, 0.5467], ["Si", 0.1662, 0.1668, 0.5467], ["Si", 0.3337, 0.5007, 0.5471], ["Si", 0.5004, 0.8329, 0.547], ["Si", 0.5006, 0.3333, 0.547], ["Si", 0.6662, 0.6659, 0.5473], ["Si", 0.8329, 1.0, 0.547], ["Si", 0.6663, 0.1662, 0.5471], ["Si", 0.8337, 0.5002, 0.5473], ["Si", 0.9996, 0.833, 0.5468], ["Si", 0.0, 0.3328, 0.5469], ["C", 0.1667, 0.5, 0.5332], ["C", 0.3333, 0.8333, 0.5332], ["C", 0.1667, 1.0, 0.5332], ["C", 0.3333, 0.3333, 0.5332], ["C", 0.5, 0.6667, 0.5332], ["C", 0.5, 0.1667, 0.5332], ["C", 0.6667, 0.5, 0.5332], ["C", 0.8333, 0.8333, 0.5332], ["C", 0.6667, 1.0, 0.5332], ["C", 0.8333, 0.3333, 0.5332], ["C", 0.0, 0.6667, 0.5332], ["C", 0.0, 0.1667, 0.5332], ["Si", 0.1667, 0.5, 0.4915], ["Si", 0.3333, 0.8333, 0.4915], ["Si", 0.1667, 1.0, 0.4915], ["Si", 0.3333, 0.3333, 0.4915], ["Si", 0.5, 0.6667, 0.4915], ["Si", 0.5, 0.1667, 0.4915], ["Si", 0.6667, 0.5, 0.4915], ["Si", 0.8333, 0.8333, 0.4915], ["Si", 0.6667, 1.0, 0.4915], ["Si", 0.8333, 0.3333, 0.4915], ["Si", 0.0, 0.6667, 0.4915], ["Si", 0.0, 0.1667, 0.4915], ["C", 0.1667, 0.6667, 0.4777], ["C", 0.3333, 0.0, 0.4777], ["C", 0.1667, 0.1667, 0.4777], ["C", 0.3333, 0.5, 0.4777], ["C", 0.5, 0.8333, 0.4777], ["C", 0.5, 0.3333, 0.4777], ["C", 0.6667, 0.6667, 0.4777], ["C", 0.8333, 0.0, 0.4777], ["C", 0.6667, 0.1667, 0.4777], ["C", 0.8333, 0.5, 0.4777], ["C", 0.0, 0.8333, 0.4777], ["C", 0.0, 0.3333, 0.4777], ["Si", 0.1667, 0.6667, 0.4362], ["Si", 0.3333, 0.0, 0.4362], ["Si", 0.1667, 0.1667, 0.4362], ["Si", 0.3333, 0.5, 0.4362], ["Si", 0.5, 0.8333, 0.4362], ["Si", 0.5, 0.3333, 0.4362], ["Si", 0.6667, 0.6667, 0.4362], ["Si", 0.8333, 0.0, 0.4362], ["Si", 0.6667, 0.1667, 0.4362], ["Si", 0.8333, 0.5, 0.4362], ["Si", 0.0, 0.8333, 0.4362], ["Si", 0.0, 0.3333, 0.4362], ["C", 1.0, 0.5, 0.4225], ["C", 0.1667, 0.8333, 0.4225], ["C", 0.0, 0.0, 0.4225], ["C", 0.1667, 0.3333, 0.4225], ["C", 0.3333, 0.6667, 0.4225], ["C", 0.3333, 0.1667, 0.4225], ["C", 0.5, 0.5, 0.4225], ["C", 0.6667, 0.8333, 0.4225], ["C", 0.5, 1.0, 0.4225], ["C", 0.6667, 0.3333, 0.4225], ["C", 0.8333, 0.6667, 0.4225], ["C", 0.8333, 0.1667, 0.4225], ["Si", 1.0, 0.5, 0.3809], ["Si", 0.1667, 0.8333, 0.3809], ["Si", 0.0, 0.0, 0.3809], ["Si", 0.1667, 0.3333, 0.3809], ["Si", 0.3333, 0.6667, 0.3809], ["Si", 0.3333, 0.1667, 0.3809], ["Si", 0.5, 0.5, 0.3809], ["Si", 0.6667, 0.8333, 0.3809], ["Si", 0.5, 1.0, 0.3809], ["Si", 0.6667, 0.3333, 0.3809], ["Si", 0.8333, 0.6667, 0.3809], ["Si", 0.8333, 0.1667, 0.3809], ["C", 0.1667, 0.6667, 0.367], ["C", 0.3333, 0.0, 0.367], ["C", 0.1667, 0.1667, 0.367], ["C", 0.3333, 0.5, 0.367], ["C", 0.5, 0.8333, 0.367], ["C", 0.5, 0.3333, 0.367], ["C", 0.6667, 0.6667, 0.367], ["C", 0.8333, 0.0, 0.367], ["C", 0.6667, 0.1667, 0.367], ["C", 0.8333, 0.5, 0.367], ["C", 0.0, 0.8333, 0.367], ["C", 0.0, 0.3333, 0.367], ["H", 0.1667, 0.6667, 0.3435], ["H", 0.3333, 0.0, 0.3435], ["H", 0.1667, 0.1667, 0.3435], ["H", 0.3333, 0.5, 0.3435], ["H", 0.5, 0.8333, 0.3435], ["H", 0.5, 0.3333, 0.3435], ["H", 0.6667, 0.6667, 0.3435], ["H", 0.8333, 0.0, 0.3435], ["H", 0.6667, 0.1667, 0.3435], ["H", 0.8333, 0.5, 0.3435], ["H", 0.0, 0.8333, 0.3435], ["H", 0.0, 0.3333, 0.3435], ["Si", 0.0002, 0.5035, 0.0002], ["Si", 0.1642, 0.8335, 0.9997], ["Si", 0.0023, 0.0022, 1.0], ["Si", 0.1647, 0.3351, 0.9994], ["Si", 0.3345, 0.6672, 0.0], ["Si", 0.3316, 0.1672, 0.0012], ["Si", 0.4998, 0.4986, 0.9989], ["Si", 0.6694, 0.8353, 0.0013], ["Si", 0.5006, 0.0014, 0.0008], ["Si", 0.6632, 0.3344, 0.9993], ["Si", 0.8315, 0.6674, 0.0019], ["Si", 0.8335, 0.1662, 0.0003], ["C", 0.1681, 0.6685, 0.0134], ["C", 0.3321, 0.9991, 0.0137], ["C", 0.1659, 0.1697, 0.014], ["C", 0.3335, 0.4998, 0.013], ["C", 0.5001, 0.8341, 0.0138], ["C", 0.4986, 0.3341, 0.014], ["C", 0.6645, 0.6653, 0.0141], ["C", 0.8354, 0.0011, 0.0143], ["C", 0.6671, 0.1688, 0.0132], ["C", 0.8325, 0.4999, 0.0137], ["C", 0.9994, 0.8346, 0.0141], ["C", 0.9993, 0.3361, 0.0134], ["Si", 0.1671, 0.6671, 0.0552], ["Si", 0.3329, 0.9993, 0.0553], ["Si", 0.1663, 0.1676, 0.0553], ["Si", 0.3334, 0.4994, 0.0549], ["Si", 0.4997, 0.8333, 0.0553], ["Si", 0.4997, 0.3338, 0.0553], ["Si", 0.6659, 0.6659, 0.0554], ["Si", 0.834, 0.0001, 0.0554], ["Si", 0.6668, 0.1673, 0.055], ["Si", 0.8331, 0.4994, 0.0553], ["Si", 1.0, 0.8339, 0.0554], ["Si", 0.9999, 0.3339, 0.0551], ["C", 0.1667, 0.5, 0.069], ["C", 0.3333, 0.8333, 0.069], ["C", 0.1667, 1.0, 0.069], ["C", 0.3333, 0.3333, 0.069], ["C", 0.5, 0.6667, 0.069], ["C", 0.5, 0.1667, 0.069], ["C", 0.6667, 0.5, 0.069], ["C", 0.8333, 0.8333, 0.069], ["C", 0.6667, 1.0, 0.069], ["C", 0.8333, 0.3333, 0.069], ["C", 0.0, 0.6667, 0.069], ["C", 0.0, 0.1667, 0.069], ["Si", 0.1667, 0.5, 0.1107], ["Si", 0.3333, 0.8333, 0.1107], ["Si", 0.1667, 1.0, 0.1107], ["Si", 0.3333, 0.3333, 0.1107], ["Si", 0.5, 0.6667, 0.1107], ["Si", 0.5, 0.1667, 0.1107], ["Si", 0.6667, 0.5, 0.1107], ["Si", 0.8333, 0.8333, 0.1107], ["Si", 0.6667, 1.0, 0.1107], ["Si", 0.8333, 0.3333, 0.1107], ["Si", 0.0, 0.6667, 0.1107], ["Si", 0.0, 0.1667, 0.1107], ["C", 0.1667, 0.6667, 0.1245], ["C", 0.3333, 0.0, 0.1245], ["C", 0.1667, 0.1667, 0.1245], ["C", 0.3333, 0.5, 0.1245], ["C", 0.5, 0.8333, 0.1245], ["C", 0.5, 0.3333, 0.1245], ["C", 0.6667, 0.6667, 0.1245], ["C", 0.8333, 0.0, 0.1245], ["C", 0.6667, 0.1667, 0.1245], ["C", 0.8333, 0.5, 0.1245], ["C", 0.0, 0.8333, 0.1245], ["C", 0.0, 0.3333, 0.1245], ["Si", 0.1667, 0.6667, 0.166], ["Si", 0.3333, 0.0, 0.166], ["Si", 0.1667, 0.1667, 0.166], ["Si", 0.3333, 0.5, 0.166], ["Si", 0.5, 0.8333, 0.166], ["Si", 0.5, 0.3333, 0.166], ["Si", 0.6667, 0.6667, 0.166], ["Si", 0.8333, 0.0, 0.166], ["Si", 0.6667, 0.1667, 0.166], ["Si", 0.8333, 0.5, 0.166], ["Si", 0.0, 0.8333, 0.166], ["Si", 0.0, 0.3333, 0.166], ["C", 1.0, 0.5, 0.1797], ["C", 0.1667, 0.8333, 0.1797], ["C", 0.0, 0.0, 0.1797], ["C", 0.1667, 0.3333, 0.1797], ["C", 0.3333, 0.6667, 0.1797], ["C", 0.3333, 0.1667, 0.1797], ["C", 0.5, 0.5, 0.1797], ["C", 0.6667, 0.8333, 0.1797], ["C", 0.5, 1.0, 0.1797], ["C", 0.6667, 0.3333, 0.1797], ["C", 0.8333, 0.6667, 0.1797], ["C", 0.8333, 0.1667, 0.1797], ["Si", 1.0, 0.5, 0.2213], ["Si", 0.1667, 0.8333, 0.2213], ["Si", 0.0, 0.0, 0.2213], ["Si", 0.1667, 0.3333, 0.2213], ["Si", 0.3333, 0.6667, 0.2213], ["Si", 0.3333, 0.1667, 0.2213], ["Si", 0.5, 0.5, 0.2213], ["Si", 0.6667, 0.8333, 0.2213], ["Si", 0.5, 1.0, 0.2213], ["Si", 0.6667, 0.3333, 0.2213], ["Si", 0.8333, 0.6667, 0.2213], ["Si", 0.8333, 0.1667, 0.2213], ["C", 0.1667, 0.6667, 0.2352], ["C", 0.3333, 0.0, 0.2352], ["C", 0.1667, 0.1667, 0.2352], ["C", 0.3333, 0.5, 0.2352], ["C", 0.5, 0.8333, 0.2352], ["C", 0.5, 0.3333, 0.2352], ["C", 0.6667, 0.6667, 0.2352], ["C", 0.8333, 0.0, 0.2352], ["C", 0.6667, 0.1667, 0.2352], ["C", 0.8333, 0.5, 0.2352], ["C", 0.0, 0.8333, 0.2352], ["C", 0.0, 0.3333, 0.2352], ["H", 0.1667, 0.6667, 0.2587], ["H", 0.3333, 0.0, 0.2587], ["H", 0.1667, 0.1667, 0.2587], ["H", 0.3333, 0.5, 0.2587], ["H", 0.5, 0.8333, 0.2587], ["H", 0.5, 0.3333, 0.2587], ["H", 0.6667, 0.6667, 0.2587], ["H", 0.8333, 0.0, 0.2587], ["H", 0.6667, 0.1667, 0.2587], ["H", 0.8333, 0.5, 0.2587], ["H", 0.0, 0.8333, 0.2587], ["H", 0.0, 0.3333, 0.2587], ["O", 0.6144, 0.6192, 0.9093], ["Zr", 0.8215, 0.3165, 0.6651], ["O", 0.0269, 0.8228, 0.9151], ["O", 0.1675, 0.1644, 0.9145], ["O", 0.1824, 0.3465, 0.6381], ["O", 0.2303, 0.0213, 0.8781], ["Nb", 0.7826, 0.4451, 0.7692], ["Zr", 0.2598, 0.8974, 0.7592], ["O", 0.4788, 0.9766, 0.6376], ["O", 0.4873, 0.0069, 0.8377], ["O", 0.1731, 0.1619, 0.6899], ["O", 0.1574, 0.7123, 0.7384], ["O", 0.3165, 0.4688, 0.6853], ["O", 0.3246, 0.1605, 0.9659], ["O", 0.1336, 0.9709, 0.7452], ["O", 0.8081, 0.8827, 0.8392], ["O", 0.8832, 0.5086, 0.69], ["Zr", 0.1711, 0.5062, 0.9329], ["O", 0.8649, 0.0011, 0.904], ["Nb", 0.5292, 0.1865, 0.715], ["O", 0.1513, 0.3397, 0.9628], ["Nb", 0.0472, 0.0359, 0.7159], ["O", 0.3178, 0.9048, 0.914], ["O", 0.9931, 0.9954, 0.6372], ["O", 0.8665, 0.6127, 0.743], ["O", 0.4514, 0.0581, 0.747], ["O", 0.6703, 0.8307, 0.9658], ["Nb", 0.1536, 0.4791, 0.8333], ["O", 0.345, 0.5757, 0.9085], ["O", 0.2858, 0.4404, 0.8529], ["O", 0.8384, 0.6817, 0.6387], ["O", 0.0178, 0.0138, 0.9637], ["Nb", 0.9592, 0.6549, 0.9373], ["O", 0.4628, 0.2925, 0.6911], ["O", 0.7966, 0.0534, 0.7901], ["O", 0.0169, 0.3565, 0.6872], ["O", 0.5531, 0.874, 0.9118], ["Nb", 0.3178, 0.8557, 0.662], ["O", 0.8334, 0.1748, 0.638], ["O", 0.6502, 0.3429, 0.9639], ["O", 0.7069, 0.1786, 0.9127], ["Nb", 0.3494, 0.3249, 0.6646], ["Zr", 0.2243, 0.0243, 0.9329], ["O", 0.6349, 0.3223, 0.7964], ["Zr", 0.4892, 0.5778, 0.871], ["Zr", 0.8449, 0.8464, 0.6613], ["O", 0.3651, 0.9853, 0.6917], ["Nb", 0.8806, 0.0446, 0.8649], ["O", 0.8362, 0.6649, 0.9655], ["O", 0.8764, 0.5665, 0.8011], ["O", 0.6791, 0.8325, 0.6386], ["O", 0.9904, 0.7543, 0.8548], ["Zr", 0.5725, 0.3993, 0.929], ["O", 0.5047, 0.0024, 0.9646], ["O", 0.8072, 0.1617, 0.8591], ["Nb", 0.9465, 0.2169, 0.7749], ["O", 0.3373, 0.6573, 0.9635], ["O", 0.2448, 0.877, 0.8026], ["O", 0.0125, 0.3277, 0.9118], ["O", 0.8436, 0.1588, 0.9648], ["O", 0.7977, 0.4938, 0.916], ["O", 0.5096, 0.7427, 0.8385], ["O", 0.1758, 0.8484, 0.6374], ["O", 0.9917, 0.4505, 0.8536], ["O", 0.6789, 0.1821, 0.6969], ["O", 0.3707, 0.2276, 0.8386], ["O", 0.6822, 0.3336, 0.6383], ["O", 0.0034, 0.8299, 0.6943], ["Nb", 0.9999, 0.6672, 0.7116], ["O", 0.0119, 0.5252, 0.9634], ["O", 0.0822, 0.6125, 0.9092], ["O", 0.4795, 0.8411, 0.7867], ["O", 0.0301, 0.1638, 0.7456], ["O", 0.0684, 0.3126, 0.8057], ["Zr", 0.1548, 0.7957, 0.8799], ["O", 0.0766, 0.1636, 0.8564], ["Zr", 0.8457, 0.3509, 0.8876], ["O", 0.3234, 0.675, 0.6388], ["O", 0.6378, 0.5616, 0.8482], ["O", 0.5049, 0.5019, 0.962], ["O", 0.0099, 0.4835, 0.638], ["O", 0.1843, 0.6722, 0.6841], ["O", 0.8846, 0.3449, 0.7614], ["Zr", 0.6555, 0.8401, 0.8044], ["O", 0.2314, 0.6095, 0.8038], ["O", 0.4837, 0.4729, 0.6386], ["O", 0.8626, 0.9582, 0.7005], ["O", 0.6301, 0.348, 0.739], ["Zr", 0.979, 0.1468, 0.9366], ["O", 0.4555, 0.1753, 0.9191], ["O", 0.2495, 0.7064, 0.8553], ["O", 0.1468, 0.8293, 0.9636], ["Nb", 0.2616, 0.2083, 0.8728], ["Zr", 0.8205, 0.6804, 0.8282], ["Zr", 0.5284, 0.7045, 0.9363], ["O", 0.7242, 0.7163, 0.7916], ["Nb", 0.1706, 0.493, 0.6675], ["O", 0.6771, 0.3293, 0.865], ["O", 0.4248, 0.3713, 0.8914], ["Nb", 0.5261, 0.0287, 0.9239], ["O", 0.3258, 0.1781, 0.6372], ["Zr", 0.5495, 0.2193, 0.8334], ["Nb", 0.3682, 0.8191, 0.8211]]}, "definitions": "The barrier for holes is the channel's valence edge less the insulator's, and that for electrons is the insulator's conduction edge less the channel's. By our own rule, the glass's valence edge passes over one filled level for every 20 anions, which in oxides usually puts it 0.2 to 0.7 eV under the highest, and with nitrogen can put it further. Its conduction edge passes over up to as many empty levels that are spread over fewer than ten atoms.", "run_times": ["r²SCAN and HSE06 on the channel's crystal (8 atoms): 8 s on 16 vCPUs (Intel Xeon).", "melt, quench and vibrations of the glass with PET-MAD, 6 runs (104 atoms): 1,375 to 3,407 s each on 4 vCPUs (AMD EPYC).", "r²SCAN relaxation of the glass in the DFT code, 6 runs (104 atoms): 131 to 710 s each on 16 vCPUs (AMD EPYC, Intel Xeon).", "levels of the glass in the DFT code, once with HSE06 and twice with dielectric-dependent PBE0, 6 runs (104 atoms): 234 to 483 s each on 16 vCPUs (AMD EPYC, Intel Xeon).", "melt and quench of the insulator on the channel with PET-MAD, 10 runs (271 atoms): 832 to 1,560 s each on 16 vCPUs (AMD EPYC, Intel Xeon).", "r²SCAN relaxation of the stack in the DFT code, 10 runs (367 atoms): 268 to 632 s each on 16 vCPUs (AMD EPYC, Intel Xeon)."]}